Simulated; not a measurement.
{"formula": "YIrF7", "space_group": "P2_1/c", "property": "band gap", "method": {"name": "HSE06, without phonons or spin–orbit coupling", "program": "The DFT code (and the DFT code for the ground state's spin–orbit coupling)", "known_error": "In our one test on a magnet of a 4d or 5d metal HSE06's gap was about 2 eV wider than the measured one, and in 44 magnetic insulators of 3d metals it missed by 0.7 eV on average."}, "notes": ["Spin–orbit coupling, which is left out, may change this gap.", "An atomic sphere holds only a third to three quarters of a 4d or 5d ion's spin.", "Coordinates of k are in the reciprocal axes of the conventional cell.", "The remaining notes are on the crystal's structure and ground state.", "The magnetic orders were compared without spin–orbit coupling, which is strong on Ir, and can change which is lowest.", "r²SCAN can choose the wrong magnetic order, or give one to a crystal that really has none."], "caution": "The crystal's structure or ground state is in some doubt; see the notes after the results.", "values": {"band_gap_eV": 2.26, "gap_type": "direct", "valence_top_at": "Γ", "conduction_bottom_at": "Γ", "least_direct_gap_eV": 2.26, "band_gap_with_spin_orbit_eV": null, "sizes_of_the_largest_moments_within_atomic_spheres_μB": {"Ir": 0.53}}, "structure": {"cell": {"a": 8.79, "b": 5.517, "c": 11.79, "beta": 117.02}, "sites": [["Y", "4e", 0.1874, 0.2351, 0.2656], ["Ir", "4e", 0.2722, 0.7437, 0.0437], ["F", "4e", 0.028, 0.7437, 0.9503], ["F", "4e", 0.0296, 0.5885, 0.7302], ["F", "4e", 0.2527, 0.5538, 0.1736], ["F", "4e", 0.2728, 0.0377, 0.1389], ["F", "4e", 0.2795, 0.0578, 0.4551], ["F", "4e", 0.293, 0.5633, 0.416], ["F", "4e", 0.4835, 0.2377, 0.3586]], "relaxed_in": "r²SCAN", "starting_structure": "a guess, made by putting other elements into another crystal's structure, and relaxing or resizing it with learned potentials"}, "ground_state": {"method": "r²SCAN", "program": "The DFT code, and the DFT code for spin–orbit coupling, in r²SCAN's locally collinear form", "energy_above_hull_meV_per_atom": 0, "band_gap_eV": 0.64, "band_gap_with_spin_orbit_eV": 0.72, "magnetic_order": "antiferromagnetic", "kind_of_order_is_decided_in_this_method": false}, "notes_on_the_results": {"notes": ["The conduction bands are as low at the zone-boundary point k = (0.5, 0, 0), to within 0.01 eV.", "HSE06 with spin–orbit coupling isn't set up here for magnets. The change that the coupling makes in r²SCAN would leave a gap of 2.34 eV, but what it does to this partly filled shell there needn't hold in HSE06.", "The remaining notes are on the crystal's structure and ground state.", "The magnetic order is undecided, since the lowest states are too close to rank with confidence.", "The gap depends on the order: in r²SCAN and on the same k-points, another state, with a net moment of 1.0 μB per formula unit, has a gap that is 0.15 eV narrower.", "Spin–orbit coupling takes the ground state's largest spin moment from 0.51 to 0.07 μB.", "The two runs' gaps are 0.75 eV with the coupling and 0.67 eV without it, and the gap that is given adds that change to the ground state's own. With the coupling, single spins ended up to 50° from their starting order and axis, so its changes include that.", "With spin–orbit coupling, Ir's spin density can point many ways within each atom, and r²SCAN has no unique form for that. The run with it takes the locally collinear form, which follows the spin's direction at each point. The gap and Ir's spin can depend strongly on that choice, and on the code. The projected form, which is the DFT code's default and takes only the spin along one axis, tends to give narrower gaps, and the multicollinear form wider ones. None is known to be the most accurate."]}, "run_times": {"this_property": ["HSE06 single point with band energies (36 atoms, 18 k-points, bands at 8 k-points, spin-polarised): 2.1 min on 32 vCPUs (AMD EPYC)."]}}